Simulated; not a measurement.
{"property": "adsorption energy", "adsorbate": "Ti(NMe2)4", "adsorbate_name": "tetrakis(dimethylamido)titanium", "adsorbate_formula": "C8H24N4Ti", "surface": "Ru(0001), with a full layer of H in fcc hollows", "series": ["Adsorption of compounds of Ti on Ru(0001), with a full layer of H in fcc hollows, changing the ligands", "Adsorption of the compounds M(NMe2)4 on Ru(0001), with a full layer of H in fcc hollows, changing the central atom M", "Adsorption of Ti(NMe2)4 on Ru(0001), changing how the surface is ended"], "definition": "The energy of the slab with one adsorbate, less those of the relaxed clean slab and the free adsorbate, so that a negative one means binding. It has no zero-point, thermal or spin–orbit term.", "method": "Plane-wave PAW DFT, with a dipole correction and Gaussian smearing of 0.2 eV, extrapolated to none. r²SCAN+rVV10 relaxed the slabs at a cutoff of 570 eV with a shifted 2×2 mesh, and their energies are single points with a shifted 3×3 mesh. rev-vdW-DF2 and vdW-DF2 each relaxed the lowest structure and its references again, with no search of its own (so a looser form may be lower in it) and with the slab scaled to its own lattice, at 510 eV (570 for vdW-DF2). The free adsorbate is in a box, at Γ with 0.01 eV of smearing, relaxed from a conformer that the learned potential OrbMol chose. The DFT code's cutoffs are the middle of a smooth edge, and its single points have its search for lower electronic states. The slab's runs have no spin, and that with the adsorbate was tested for a magnetic state.", "slab": "The slab was cut from the bulk crystal, with 4 atomic layers. The lowest 2 are held at the bulk's places. Its cell has 64 Ru and 16 H, and one adsorbate on one side, which is 0.99 per nm².", "search": "The learned potential PET-MAD with D3 and another learned potential proposed poses from 240 starts and 48 further moves. DFT took a few steps in 11 trials, and went on to relax 6. The search was for the whole molecule, and didn't look for its reactions, whose products may lie much lower. Starts were put in contact, so a barrier may lie between the gas and a structure here.", "known_errors": "This sort of face wasn't checked against measurements. On others r²SCAN+rVV10 mostly bound small adsorbates too strongly, with mean errors of 23% for atoms, radicals and CO on bare metals, 31% for other molecules there and 41% on bare conducting compounds. Against the RPA on its own structures, on Cu, Ru, Mo and TiN, r²SCAN+rVV10 bound molecules more strongly by 0.42 eV on average (44%, in 38 cases), and atoms and radicals by 0.45 eV (12%, in 17). rev-vdW-DF2 did so by 21% and 13%. In 70 random cases, two searches that were at least as thorough as this one differed by over 0.05 eV in five (by up to 1.2 eV, or about 50%), and in a sixth only one of them found a minimum with the molecule whole. So a lower structure is missed in a few per cent or more. In 25 cases, 1.3 to 2 times the area moved the energy by 0.02 eV on average (1%), and 0.19 at most. On ten metallic faces two more held layers moved CO's and O's energies by 0.06 eV on average (2%), and by 0.13 at most.", "adsorption_energy_eV": {"r²SCAN+rVV10": -0.96, "rev-vdW-DF2": -0.8, "vdW-DF2": -0.74}, "agreement": "The 3 functionals agree on the sign. They span 0.22 eV, or 23% of r²SCAN+rVV10's value.", "lower_product_from_another_start": {"about": "So in r²SCAN+rVV10 the whole adsorbate is at best metastable. The barrier to this wasn't calculated and may be high, and other products may lie lower.", "binding": "It has become C8H25N4Ti (with H from the slab, with no bond to the surface). Within the slab 3 Ru–H bonds opened.", "energy_from_the_same_zero_eV": {"r²SCAN+rVV10": -1.35, "rev-vdW-DF2": -1.16, "vdW-DF2": -1.09}}, "log10_of_the_desorption_rate_per_s": {"about": "Only an estimate, which takes the binding energy for the barrier. Its prefactor of 1e16 per second is assumed, and could be off by two or three powers of ten. Each 0.1 eV of error in the energy is about another, and r²SCAN+rVV10 mostly binds too strongly, so the true rate is probably higher, and may lie outside the range. A reaction may come first.", "150 °C": {"r²SCAN+rVV10": 5, "range_over_the_functionals": [5, 7]}, "300 °C": {"r²SCAN+rVV10": 8, "range_over_the_functionals": [8, 9]}}, "in_r²SCAN+rVV10": {"geometry": {"about": "A bond here is a distance within 0.4 Å of the sum of two covalent radii, or 0.3 Å with H.", "binding": "No atom of it is within bonding distance of the surface, and it has no ordinary hydrogen bond.", "pair_that_comes_nearest_to_a_bond_ang": {"adsorbate H to surface Ru": 2.9}, "height_of_its_lowest_C_over_the_outermost_Ru_ang": 3.73, "its_most_changed_bonds_free_and_adsorbed_ang": {"Ti–N": [[1.913, 1.942], [1.913, 1.937], [1.913, 1.89], [1.913, 1.907]]}, "largest_move_in_the_slab_but_for_H_ang": {"Ru": 0.01}, "shortest_distance_to_its_periodic_images_ang": 3.66}, "parts_of_the_energy_eV": {"straining_the_slab": 0.01, "straining_the_adsorbate": 0.12, "between_its_periodic_images_without_the_slab": -0.04, "joining_the_two_in_those_shapes": -1.05}, "rVV10's_term_within_the_whole_eV": -0.8, "bader_charges_e": {"net_on_the_adsorbate's_atoms": 0.09}, "dipole_of_the_free_adsorbate_debye": 0.01, "work_function_clean_and_covered_eV": [5.08, 4.31], "d_band_centre_of_the_clean_site_from_the_fermi_level_eV": {"Ru": -1.82}, "other_relaxed_structures": [{"binding": "No atom of it is within bonding distance of the surface, and it has no ordinary hydrogen bond.", "energy_from_the_same_zero_eV": -0.92}], "structure": {"about": "In Å, from the slab's nearest atom, with z along the outward normal.", "cell_ang": [[10.788, 0.0, 0.0], [-5.394, 9.343, 0.0], [0.0, 0.0, 31.0]], "adsorbate": ["Ti 2.66 0.93 3.69", "C -0.22 1.16 2.86", "N 0.98 0.35 2.92", "C 0.67 -1.06 2.82", "H 0.02 2.22 2.87", "H -0.80 0.95 1.94", "H -0.89 0.95 3.71", "H -0.01 -1.38 3.63", "H 1.58 -1.67 2.88", "H 0.18 -1.30 1.87", "C 2.63 3.66 5.13", "N 2.65 2.79 3.98", "C 2.67 3.50 2.72", "H 1.74 4.31 5.13", "H 2.62 3.06 6.04", "H 3.51 4.32 5.15", "H 2.68 2.78 1.88", "H 3.55 4.14 2.60", "H 1.77 4.13 2.58", "C 1.45 -0.11 6.19", "N 2.66 0.17 5.44", "C 3.84 -0.16 6.20", "H 0.56 0.15 5.60", "H 1.42 0.46 7.13", "H 1.38 -1.18 6.46", "H 4.74 0.07 5.62", "H 3.89 0.41 7.14", "H 3.87 -1.23 6.47", "C 5.56 1.17 2.89", "N 4.36 0.36 2.95", "C 4.67 -1.05 2.84", "H 5.31 2.23 2.91", "H 6.23 0.96 3.74", "H 6.13 0.97 1.97", "H 3.76 -1.66 2.88", "H 5.17 -1.28 1.88", "H 5.34 -1.38 3.64"], "nearest_atoms_of_the_slab": ["H 0.00 0.00 0.00", "H 5.37 0.00 0.00", "H 1.32 2.32 0.01", "H 4.05 2.32 0.01", "H 1.35 -2.35 0.02", "H 4.02 -2.35 0.01", "H -1.36 2.34 0.02", "H 6.73 2.34 0.02", "H -1.37 -2.35 0.02", "H 2.69 4.67 0.01", "H 6.74 -2.35 0.02", "H -2.71 -0.02 0.03", "Ru -0.01 -1.57 -1.02", "Ru 2.69 3.10 -1.02", "Ru 5.38 -1.57 -1.02", "Ru -1.36 0.77 -1.01", "Ru 6.73 0.77 -1.01", "H -0.01 4.66 0.03", "H 5.38 4.66 0.03", "H 2.69 -0.02 0.04", "Ru 1.34 0.77 -1.01", "Ru 4.03 0.77 -1.01", "Ru 5.38 3.11 -1.01", "Ru -0.01 3.11 -1.01", "Ru 2.69 -1.56 -1.01", "Ru 1.33 5.44 -1.01", "Ru 4.03 5.44 -1.01"]}}, "as_the_other_functionals_relaxed_it": {"rev-vdW-DF2": {"lattice_longer_by_percent": 0.5, "distance_from_its_H_to_Ru_ang": 2.95}, "vdW-DF2": {"lattice_longer_by_percent": 3.6, "distance_from_its_H_to_Ru_ang": 3.16}}, "orbital_levels_from_the_vacuum_eV": {"about": "An empty level within 1.2 eV of the vacuum is left out.", "r²SCAN+rVV10": {"free_adsorbate": {"highest_filled": -4.76, "lowest_empty": -1.29}}}, "runs_below": "They are those on the slab with its adsorbate, and any that ran out of memory. The references' had like inputs, and are left out with their warnings. The first steps were stopped after six on purpose, which the DFT code can call a failure.", "run_times": ["run in the DFT code that needed more memory: 79 s on 8 vCPUs (AMD EPYC).", "relaxations with a learned potential, and not DFT (117 atoms): 44 s on one shared H100.", "search for poses with the learned potential PET-MAD-S 1.6.0 and D3 (117 atoms): 1,416 s on 16 vCPUs (Intel Xeon).", "r²SCAN+rVV10 first steps from several poses in the DFT code, 4 runs (117 atoms): 523 to 2,883 s each on 8 vCPUs (AMD EPYC, Intel Xeon).", "r²SCAN+rVV10 relaxation, 5 runs (117 atoms): 136 to 1,129 s each on 8 vCPUs (AMD EPYC, Intel Xeon).", "r²SCAN+rVV10 single point (117 atoms): 1,117 s on 16 vCPUs (AMD EPYC).", "r²SCAN+rVV10 single point, 2 runs (117 atoms): 432 to 742 s each on 8 vCPUs (AMD EPYC, Intel Xeon).", "rev-vdW-DF2 relaxation, 2 runs (117 atoms): 359 to 756 s each on 8 vCPUs (Intel Xeon).", "rev-vdW-DF2 single point, 2 runs (117 atoms): 70 to 98 s each on 16 vCPUs (AMD EPYC, Intel Xeon).", "vdW-DF2 relaxation, 2 runs (117 atoms): 769 to 783 s each on 8 vCPUs (AMD EPYC, Intel Xeon).", "vdW-DF2 single point, 2 runs (117 atoms): 92 to 137 s each on 16 vCPUs (AMD EPYC)."]}